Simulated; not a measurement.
{"formula": "Na2LaPuO6", "space_group": "P2_1/c", "property": "band gap", "method": {"name": "HSE06, without phonons or spin–orbit coupling", "program": "dft", "known_error": "We have no test on such magnets, and in our tests on four magnetic dioxides of actinides HSE06 missed the measured gap by 0.3 eV on average."}, "notes": ["Whether the gap is direct is judged in the zone of the magnetic cell, which is twice as large as the crystal's primitive cell and folds its bands.", "Spin–orbit coupling, which is left out, splits a partly filled f shell, and may change this gap markedly.", "The remaining notes are on the crystal's structure and ground state.", "A partly filled 5f shell has several states in r²SCAN, and a calculation can end in one that is up to 0.1 eV per atom above the lowest, with another gap and another ranking of the magnetic orders.", "r²SCAN puts the filled 5f levels of plutonium too high and the empty ones too low, so the real gap may be much wider than r²SCAN's, as it was by 1.5 to 2 eV in our tests of three dioxides.", "r²SCAN can choose the wrong magnetic order, or give one to a crystal that really has none."], "caution": "The crystal's structure or ground state is in some doubt; see the notes after the results.", "values": {"band_gap_eV": 3.33, "gap_type": "direct", "least_direct_gap_eV": 3.33, "band_gap_with_spin_orbit_eV": null}, "structure": {"cell": {"a": 5.765, "b": 6, "c": 10.139, "beta": 124.68}, "sites": [["Na", "4e", 0.2467, 0.0428, 0.7405], ["La", "2a", 0, 0, 0], ["Pu", "2d", 0.5, 0, 0.5], ["O", "4e", 0.1646, 0.0614, 0.2752], ["O", "4e", 0.2582, 0.6688, 0.0473], ["O", "4e", 0.4103, 0.221, 0.0717]], "relaxed_in": "r²SCAN", "starting_structure": "a calculated one from the Alexandria database"}, "ground_state": {"method": "r²SCAN", "program": "dft", "energy_above_hull_meV_per_atom": 33, "band_gap_eV": 2.14, "band_gap_with_spin_orbit_eV": 1.59, "magnetic_order": "antiferromagnetic"}, "notes_on_the_results": {"notes": ["HSE06 with spin–orbit coupling isn't set up here for magnets. The change that the coupling makes in r²SCAN would leave a gap of 2.79 eV, but what it does to this partly filled shell there needn't hold in HSE06.", "The remaining notes are on the crystal's structure and ground state.", "The ground state's moments on plutonium are the spins alone, without the orbital moments that spin–orbit coupling brings. The real moments on plutonium, and their order, may be quite different, or they may vanish.", "The ground state's band edges weren't searched for again with spin–orbit coupling, so its gap with that may be too wide."]}, "run_times": {"this_property": ["HSE06 single point with band energies, 2 runs (40 atoms, 12 k-points, bands at 4 k-points, spin-polarised): 9.8 to 11 min each on 32 vCPUs (Intel Xeon).", "PBEsol+U single point, 2 runs (40 atoms, 9 k-points, spin-polarised): 64 to 81 s each on 4 vCPUs (AMD EPYC).", "PBEsol+U search for the lowest filling of the orbitals (40 atoms, 9 k-points, spin-polarised, light settings): 2.3 min on 4 vCPUs (AMD EPYC).", "Together these used 11 vCPU-hours."]}}